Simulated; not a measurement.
{"formula": "GeTaTe4", "space_group": "Cmc2_1", "property": "band gap", "method": {"name": "HSE06, without phonons or spin–orbit coupling, but for the values that name the coupling", "program": "dft", "known_error": "In our tests HSE06 closed several narrow gaps, of up to 0.3 eV, and an optical one of 0.75 eV. A zero can also be false where the real crystal has a lower symmetry."}, "notes": ["The calculation keeps the crystal's symmetry, so it could miss a gap that needs orbitals or charges to order, or atoms to pair."], "structure": {"cell": {"a": 3.827, "b": 16.285, "c": 10.9}, "sites": [["Ge", "4a", 0, 0.2325, 0], ["Ta", "4a", 0, 0.3502, 0.183], ["Te", "4a", 0, 0.0259, 0.738], ["Te", "4a", 0, 0.1144, 0.4955], ["Te", "4a", 0, 0.2729, 0.7599], ["Te", "4a", 0, 0.3795, 0.4558]], "relaxed_in": "r²SCAN+rVV10", "starting_structure": "a calculated one from the Alexandria database"}, "values": {"band_gap_eV": 0.0, "band_gap_with_spin_orbit_eV": 0.0}, "ground_state": {"method": "r²SCAN+rVV10", "program": "dft", "energy_above_hull_meV_per_atom": 53, "band_gap_eV": 0.0, "band_gap_with_spin_orbit_eV": 0.0, "magnetic_order": "none"}, "notes_on_the_results": {"notes": ["When HSE06 is made self-consistent with spin–orbit coupling, there is still no gap."]}, "run_times": {"this_property": ["HSE06 single point with band energies (12 atoms, 81 k-points, bands at 12 k-points): 69 s on 16 vCPUs (Intel Xeon).", "HSE06 single point (12 atoms, 81 k-points): 2.5 min on 16 vCPUs (AMD EPYC).", "r²SCAN+SOC single point with band energies (12 atoms, 80 k-points, with a search for the band edges over many further k-points): 1.8 min on 16 vCPUs (Intel Xeon).", "HSE06+SOC single point with band energies (12 atoms, 81 k-points, bands at 4 k-points): 20 min on 16 vCPUs (Intel Xeon).", "r²SCAN single point (12 atoms, 48 k-points): 38 s on 4 vCPUs (Intel Xeon).", "r²SCAN single point (12 atoms, 270 k-points): 14 s on 16 vCPUs (AMD EPYC).", "r²SCAN single point with band energies (12 atoms, 144 k-points, bands at 133 k-points): 17 s on 16 vCPUs (AMD EPYC).", "Together these used 6.9 vCPU-hours."]}}